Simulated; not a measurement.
{"formula": "NaCd2PuO6", "space_group": "R3", "property": "relaxed structure and formation energy", "method": {"name": "r²SCAN+U (U = 1 eV on Pu)", "program": "dft", "known_error": "On 18 oxides and halides of Np and Pu in our tests, each left out of the fit of its elements' energies, it missed measured formation enthalpies by 0.04 eV per atom on average, but, partly against estimated enthalpies, it put some halides 0.05 to 0.27 too low."}, "notes": ["A learned potential took the relaxation's first steps, and DFT finished it. No distortion of lower symmetry was looked for, except any that an order of spins or orbitals brings, so the crystal may be unstable against one.", "The values with spin–orbit coupling rest on a further run, with no atom moved and the spins started along c. All the others leave it out.", "The hull is built from a list of measured and predicted phases of these elements, in the same method. Most of those were relaxed by a learned potential and then loosely by DFT, which in a few left the potential's cell as it was.", "The energies of the metals with a U, and of O₂, F₂ and Cl₂, each have a shift that is fitted to measured formation enthalpies.", "The density takes Pu's mass number as 244.", "A label such as Cd1 counts that element's sites, in the structure's order.", "The formation energy is relative to bcc Na, hcp Cd, Pu's fitted energy and O₂'s fitted energy.", "Our list of phases has no other structure of this formula, so none was compared.", "The moments on plutonium are the spins alone, without the orbital moment, which opposes the spin and is usually as large or larger. The real moments on plutonium, and their order, may be quite different, or they may vanish.", "Plutonium has no stable isotope, so this crystal is radioactive.", "The formation energy isn't corrected for spin–orbit coupling.", "In our tests on NpO₂ and PuO₂, the gap in r²SCAN+U was 0.9 to 1.4 eV too narrow (against the measured gaps in McCleskey et al., J. Appl. Phys. 113, 013515, 2013).", "With spin–orbit coupling a gap in r²SCAN+U is usually too narrow, so it needn't be nearer the real one than the gap without.", "r²SCAN+U can choose the wrong magnetic order, or give one to a crystal that really has none."], "caution": "Some of these results are doubtful; see the notes after them.", "structure": {"cell": {"a": 5.643, "c": 14.971}, "sites": [["Na", "3a", 0, 0, 0], ["Cd", "3a", 0, 0, 0.2112], ["Cd", "3a", 0, 0, 0.7223], ["Pu", "3a", 0, 0, 0.5112], ["O", "9b", 0.012, 0.7269, 0.5937], ["O", "9b", 0.0463, 0.3516, 0.1053]], "relaxed_in": "r²SCAN+U (U = 1 eV on Pu)", "before_relaxation": {"source": "a calculated one from the Alexandria database", "space_group": "R3", "cell": {"a": 5.713, "c": 15.325}, "sites": [["Na", "3a", 0, 0, 0], ["Cd", "3a", 0, 0, 0.2102], ["Cd", "3a", 0, 0, 0.7219], ["Pu", "3a", 0, 0, 0.5131], ["O", "9b", 0.0094, 0.7263, 0.5945], ["O", "9b", 0.0455, 0.3553, 0.1078]]}}, "values": {"formation_energy_eV_per_atom": -1.85, "energy_above_hull_meV_per_atom": 86, "band_gap_eV": 1.82, "gap_is_direct": false, "least_direct_gap_eV": 2.01, "density_g_per_cm3": 7.09, "volume_Å3_per_atom": 13.76, "magnetic_order": "ferromagnetic", "kind_of_order_is_decided_in_this_method": false, "net_moment_μB_per_formula_unit": 1.0, "band_gap_with_spin_orbit_eV": 1.64, "dimensions_of_bonding": 3, "is_polar": true, "nearest_neighbours_Å": {"Pu–O": 2.0, "Cd–O": 2.22, "Na–O": 2.28}, "neighbours": {"Na": "6 O (3 at 2.28 and 3 at 2.44 Å) [NaO₆ octahedron, angles 83 to 99°]", "Cd1": "6 O (3 at 2.22 and 3 at 2.45 Å) [CdO₆ octahedron, uneven bonds, angles 74 to 110°]", "Cd2": "6 O (3 at 2.22 and 3 at 2.49 Å) [CdO₆ octahedron, uneven bonds, angles 67 to 109°]", "Pu": "6 O (3 at 2.00 and 3 at 2.02 Å) [PuO₆ octahedron, angles 86 to 94°]", "O1": "1 Pu at 2.00 Å, 2 Cd at 2.22 and 2.49 Å and 1 Na at 2.28 Å", "O2": "1 Pu at 2.02 Å, 2 Cd at 2.22 and 2.45 Å and 1 Na at 2.44 Å"}, "shortest_distances_of_other_pairs_Å": {"Cd–Pu": 3.16, "Na–Cd": 3.16}, "lowest_mixture_of_other_formulas": [{"formula": "Na2Pu2O7", "space_group": "P2_1/m", "share_of_atoms": 0.55, "formation_energy_eV_per_atom": -2.553, "structure_is_by_analogy": true}, {"formula": "CdO", "space_group": "Fm-3m", "share_of_atoms": 0.4, "formation_energy_eV_per_atom": -1.331, "structure_is_from": "the Materials Project"}, {"formula": "O2", "share_of_atoms": 0.05}], "energy_above_that_mixture_meV_per_atom": 86}, "notes_on_the_results": {"notes": ["The lowest orders that were compared lie within 1 meV per magnetic atom of each other, so in this method the crystal would order only below about 10 K, if at all, unless other pairs of spins couple more strongly.", "Through its 6 O, Na shares a face with 1 Cd, edges with 3 Cd, and corners with 3 Cd and 6 Pu. Through its 6 O, Cd1 shares a face with 1 Na, edges with 3 Pu, and corners with 3 Na and 6 Cd (Cd–O–Cd 118 to 126°). Through its 6 O, Cd2 shares a face with 1 Pu, edges with 3 Na, and corners with 6 Cd (Cd–O–Cd 118 to 126°) and 3 Pu. Through its 6 O, Pu shares a face with 1 Cd, edges with 3 Cd, and corners with 6 Na and 3 Cd.", "The magnetic order is undecided, since the lowest states are too close to rank with confidence.", "Occupations of the f shells' natural orbitals, out of 1 for each spin, with U = 1 eV on Pu: Pu, majority 0.99, 0.52 × 3, 0.24 × 2, 0.21 and minority 0.35 × 3, 0.20 × 2, 0.18, 0.01. These 5f orbitals are found without spin–orbit coupling, which would mix them, so the real states are combinations of them.", "The electrons with a U may settle in several states, and this is the lowest that a search found in this cell.", "The band gap runs from the top of the valence bands at the zone-boundary point k = (0.5, 0, 0.5) in the minority spin to the bottom of the conduction bands at the zone-boundary point k = (0, 0, 1.5) in the other. The least direct gap within one spin lies at a point near k = (0, 0, 0.7). Here k is in the reciprocal axes of the conventional cell."]}, "run_times": {"relaxation_and_ground_state": ["The learned potential PET-OMat, first guess at the structure, which DFT may not use (10 atoms): 9 s on 4 vCPUs (Intel Xeon).", "r²SCAN+U single point, 7 runs: from 9 s (10 atoms, 50 k-points, light settings) to 42 s (10 atoms, 4×4×4 k-mesh, spin-polarised) on 4 vCPUs (Intel Xeon), summing to 3.1 min.", "r²SCAN+U single point, 6 runs (spin-polarised): from 13 s (20 atoms, 32 k-points, light settings) to 54 s (20 atoms, 196 k-points) on 16 vCPUs (Intel Xeon), summing to 3.0 min.", "r²SCAN+U search for the lowest filling of the orbitals, 2 runs (10 atoms, spin-polarised, light settings): 15 s (25 k-points) and 98 s (16 k-points) on 4 vCPUs (Intel Xeon).", "r²SCAN+U relaxation (10 atoms, 4×4×4 k-mesh, spin-polarised, 9 steps): 2.8 min on 4 vCPUs (Intel Xeon).", "r²SCAN+U single point with band energies, 3 runs (10 atoms, 392 k-points, spin-polarised): from 30 s (bands at 19 k-points) to 75 s (bands at 61 k-points) on 16 vCPUs, summing to 2.4 min.", "r²SCAN+U single point with band energies (10 atoms, 50 k-points, bands at 13 k-points, spin-polarised): 37 s on 4 vCPUs (Intel Xeon).", "r²SCAN+U+SOC single point with band energies, 2 runs (10 atoms, 50 k-points): 32 s (bands at 13 k-points) and 3.2 min (with a search for the band edges over many further k-points) on 16 vCPUs (Intel Xeon).", "Together these used 3.0 vCPU-hours."]}}